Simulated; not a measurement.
{"formula": "Cd3In2Br8", "space_group": "C2/m", "property": "effective masses", "method": {"name": "r²SCAN+rVV10 without spin–orbit coupling or phonons, as the bare bands' conductivity masses, averaged over each edge's carriers at 300 K", "program": "The DFT code and BoltzTraP2 26.3.1", "known_error": "In our tests against HSE06 with spin–orbit coupling, r²SCAN's mean masses were 8% off for the electrons of 12 semiconductors and 13% off for the holes of nine, which were mostly too light."}, "notes": ["A carrier's mass is the harmonic mean over directions.", "The distance to the next band is the least at one k-point, among the states within 0.1 eV of the edge.", "Spin–orbit coupling on its heavy atoms can change the masses markedly.", "Coordinates of k are in the reciprocal axes of the conventional cell.", "The remaining notes are on the crystal's structure and ground state.", "The gap of a halide in r²SCAN+rVV10 is typically 25 to 35% too narrow, by our tests."], "values": {"electron_mass_mₑ": 0.53, "electron_masses_by_direction_mₑ": {"at 30° from [101]": 0.35, "along b": 0.55, "at 13° from [10−1]": 1.0}, "electron_density_of_states_mass_mₑ": 0.7, "effective_density_of_conduction_states_at_300_K_per_cm3": 1.5e+19, "conduction_bottom_at": "zone-boundary point k = (1, 0, 0)", "distance_to_the_next_conduction_band_eV": 0.22, "hole_mass_mₑ": 1.2, "hole_masses_by_direction_mₑ": {"at 2° from a": 0.65, "along b": 1.9, "at 2° from the normal to the ab plane": 2.8}, "hole_density_of_states_mass_mₑ": 2.9, "effective_density_of_valence_states_at_300_K_per_cm3": 1.2e+20, "valence_top_at": "near k = (1, 0.33, 0)", "distance_to_the_next_valence_band_eV": 0.09}, "structure": {"cell": {"a": 15.852, "b": 8.038, "c": 7.057, "beta": 107.34}, "sites": [["Cd", "2a", 0, 0, 0], ["Cd", "4h", 0, 0.2586, 0.5], ["In", "4i", 0.2643, 0, 0.8351], ["Br", "4i", 0.103, 0, 0.4019], ["Br", "4i", 0.3877, 0, 0.5554], ["Br", "8j", 0.1005, 0.2414, 0.8957]], "relaxed_in": "r²SCAN+rVV10", "starting_structure": "a calculated one from the Alexandria database"}, "ground_state": {"method": "r²SCAN+rVV10", "program": "dft", "energy_above_hull_meV_per_atom": 47, "magnetic_order": "none"}, "run_times": {"this_property": ["r²SCAN+rVV10 single point with band energies, 6 runs (13 atoms, 24 k-points): from 8 s (bands at 40 k-points) to 68 s (bands at 320 k-points) on 16 vCPUs, summing to 2.9 min.", "r²SCAN+rVV10 single point with band energies (13 atoms, 24 k-points, bands at 1 k-point): 11 s on 4 vCPUs (Intel Xeon).", "BoltzTraP2, band interpolation and Boltzmann transport (13 atoms, 4 bands, 650 irreducible k-points): 26 s on 4 vCPUs (Intel Xeon).", "Together these used 48 vCPU-minutes."]}}